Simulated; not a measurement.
{"formula": "Fe7Pt6", "space_group": "R-3m", "property": "magnetocrystalline anisotropy and orbital moments", "method": {"name": "r²SCAN with spin–orbit coupling, in the projected form, by second variation, summed by tetrahedra, without the spins' canting", "program": "dft", "known_error": "On 20 ferromagnetic metals in our tests, given their measured structures and orders, it had the measured easy direction for 16 and the anisotropy constant within a factor of two for 10, but another order can reverse its sign. r²SCAN has no unique form for spins that can tilt. On 60 random magnets with small cells, in the DFT code but with smearing, older PAW data and coarser k-meshes, the spin–orbit part in its multicollinear form, which we trust less, differed from the projected form's by a median of 21%, and had the other sign for 6."}, "notes": ["The anisotropy field is 2K/M, the magnetic hardness is √(K/μ₀M²), and the bound on the energy product is for a coercivity as large as that field.", "With so heavy an element, second variation can be a third off a self-consistent result.", "The anisotropy is for 0 K, and includes the dipolar energy. We haven't tested the orbital moments against measurements.", "An element's sites are numbered as they come in the structure.", "The remaining notes are on the crystal's structure and ground state.", "r²SCAN puts the magnetic metals Cr, Fe and Co too low in energy beside many of their compounds, so one that has been made can seem unstable, most of all where that element is among its competing phases.", "r²SCAN can give a metal moments that are too large, or that the real one lacks, and can choose the wrong order."], "structure": {"cell": {"a": 4.832, "c": 26.088}, "sites": [["Fe", "3a", 0, 0, 0], ["Fe", "18h", 0.1659, 0.8341, 0.7439], ["Pt", "6c", 0, 0, 0.1673], ["Pt", "6c", 0, 0, 0.3458], ["Pt", "6c", 0, 0, 0.4513]], "relaxed_in": "r²SCAN", "starting_structure": "a calculated one from the Open Quantum Materials Database"}, "values": {"anisotropy_constant_MJ_per_m3": 5.33, "anisotropy_energy_meV_per_magnetic_atom": 0.84, "easy_axis": "c", "direction_is_clear_of_the_k_point_error": true, "anisotropy_field_T": 9.1, "magnetic_hardness_parameter": 1.76, "bound_on_the_energy_product_kJ_per_m3": 430, "spin_magnetisation_T": 1.47, "orbital_moments_μB": {"spins along c": {"Fe1": 0.074, "Fe2": 0.064, "Pt1": 0.073, "Pt2": 0.07, "Pt3": 0.048}, "spins along a": {"Fe1": 0.058, "Fe2": 0.065, "Pt1": 0.084, "Pt2": 0.076, "Pt3": 0.072}}}, "ground_state": {"method": "r²SCAN", "program": "dft", "energy_above_hull_meV_per_atom": 129, "magnetic_order": "ferromagnetic"}, "notes_on_the_results": {"notes": ["Spin–orbit coupling is added to the collinear state by second variation. In r²SCAN the spin moments within atomic spheres are Fe1 2.88, Fe2 3.01, Pt1 0.32, Pt2 0.32, Pt3 0.35 μB. The magnetic atoms are taken to be those of Fe1 and Fe2.", "The easy axis is c. Spins at right angles to it, along a, cost 0.84 meV per magnetic atom more, so K = 5.33 MJ/m³, to within about 0.18 from the k-points and how they are summed.", "In meV per magnetic atom, the energy along a less that along c is made of +0.89 from spin–orbit coupling in second variation with smearing, −0.01 from removing the smearing and −0.04 from the dipolar fields between the atoms (without a sample's shape). Half the change in each element's spin–orbit energy is Fe −0.12, Pt +0.87. That splits what two elements cause together equally between them, and would add up to the first part if second order were exact.", "Orbital moments are means over a site's atoms, projected on orthogonalised (Löwdin) atomic orbitals, in second variation, and positive where parallel to the atom's spin.", "The dipolar part is summed over the spin density of the run without spin–orbit coupling. It leaves out each atom's field on itself, taking an atom to be all the points that lie nearest to it.", "In its projected form, r²SCAN sees the spin density only along the direction that is being tested, so a tilt of the spins away from that direction has no exchange field. Symmetry lets the spins cant when they lie along some of these directions. The projected form leaves out the energy of that canting, which can exceed the whole anisotropy, and reverse its sign.", "The finest k-mesh has 2,048 points. The directions' energies are summed on it by tetrahedra, which have no smearing but converge more slowly with the k-mesh. The density, the spin and orbital moments and the elements' shares have a Gaussian smearing of 0.1 eV. The PAW data and the cutoff, of 627 eV, are the defaults of the DFT code."]}, "run_times": {"this_property": ["r²SCAN single point (13 atoms, 256 k-points, spin-polarised): 42 s on 4 vCPUs (Intel Xeon).", "NumPy and SciPy, dipolar sum over the spin density: 10 s on 4 vCPUs (Intel Xeon).", "r²SCAN single point with force-theorem magnetic anisotropy, continued from the converged state (13 atoms, 256 k-points, 2,048-point k-mesh for the non-self-consistent bands, spin-polarised): 7.2 min on 4 vCPUs (Intel Xeon).", "Together these used 32 vCPU-minutes."]}}